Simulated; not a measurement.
{"formula": "C10H9N3O2", "space_group": "P-1", "property": "electric field gradients and quadrupole couplings", "method": {"name": "r²SCAN+rVV10", "program": "dft", "known_error": "In our tests on 74 crystals, 83 quadrupole couplings of various elements lay typically 10% from the measured ones, and within 25% four times in five, though small ones can be far off."}, "notes": ["The gradients are for atoms at rest. Vzz is the tensor's principal value of largest size. A coupling is the size of eQVzz/h, for the isotope's tabulated quadrupole moment Q (Stone, IAEA, INDC(NDS)-0833, 2021). A site's number counts its element's sites in the structure's order.", "Our tests had no ²H, and no ¹⁴N in a molecule. Where water or a CH₃, NH₃ or NH₄ group turns, a measured coupling is an average, and can be far smaller."], "caution": "Some of these results are doubtful; see the notes after them.", "structure": {"cell": {"a": 4.177, "b": 8.192, "c": 13.426, "alpha": 96.28, "beta": 97.78, "gamma": 96.64}, "sites": [["C", "2i", 0.0093, 0.0658, 0.3116], ["C", "2i", 0.1008, 0.831, 0.4103], ["C", "2i", 0.1757, 0.9202, 0.3378], ["C", "2i", 0.2417, 0.5013, 0.7956], ["C", "2i", 0.2724, 0.5696, 0.8952], ["C", "2i", 0.3381, 0.1948, 0.1309], ["C", "2i", 0.3745, 0.2653, 0.2315], ["C", "2i", 0.4169, 0.5853, 0.7303], ["C", "2i", 0.4481, 0.5611, 0.6262], ["C", "2i", 0.4783, 0.7192, 0.9296], ["H", "2i", 0.086, 0.1396, 0.5443], ["H", "2i", 0.0851, 0.3858, 0.7689], ["H", "2i", 0.1335, 0.962, 0.7642], ["H", "2i", 0.1539, 0.9034, 0.6342], ["H", "2i", 0.1394, 0.509, 0.9474], ["H", "2i", 0.1828, 0.0804, 0.101], ["H", "2i", 0.2213, 0.7244, 0.4262], ["H", "2i", 0.3575, 0.8863, 0.2912], ["H", "2i", 0.3311, 0.4627, 0.5679], ["O", "2i", 0.2922, 0.0931, 0.931], ["O", "2i", 0.2951, 0.7311, 0.0846], ["N", "2i", 0.237, 0.214, 0.311], ["N", "2i", 0.3459, 0.318, 0.3969], ["N", "2i", 0.4949, 0.7901, 0.0347]], "relaxed_in": "r²SCAN+rVV10", "starting_structure": "a measured one from the Crystallography Open Database"}, "values": {"sites": {"C1": {"Vzz_1e21_V_per_m2": 3.46, "asymmetry": 0.32}, "C2": {"Vzz_1e21_V_per_m2": 3.12, "asymmetry": 0.31}, "C3": {"Vzz_1e21_V_per_m2": 2.73, "asymmetry": 0.73}, "C4": {"Vzz_1e21_V_per_m2": 3.04, "asymmetry": 0.21}, "C5": {"Vzz_1e21_V_per_m2": 2.53, "asymmetry": 0.49}, "C6": {"Vzz_1e21_V_per_m2": 2.73, "asymmetry": 0.32}, "C7": {"Vzz_1e21_V_per_m2": -2.38, "asymmetry": 0.11}, "C8": {"Vzz_1e21_V_per_m2": 2.18, "asymmetry": 0.33}, "C9": {"Vzz_1e21_V_per_m2": -1.76, "asymmetry": 0.83}, "C10": {"Vzz_1e21_V_per_m2": -2.86, "asymmetry": 0.83}, "H1": {"Vzz_1e21_V_per_m2": 2.84, "asymmetry": 0.03, "isotope": "2H", "quadrupole_coupling_size_MHz": 0.196, "highest_NQR_line_MHz": 0.149}, "H2": {"Vzz_1e21_V_per_m2": 2.85, "asymmetry": 0.05, "isotope": "2H", "quadrupole_coupling_size_MHz": 0.197, "highest_NQR_line_MHz": 0.15}, "H3": {"Vzz_1e21_V_per_m2": 2.58, "asymmetry": 0.07, "isotope": "2H", "quadrupole_coupling_size_MHz": 0.178, "highest_NQR_line_MHz": 0.137}, "H4": {"Vzz_1e21_V_per_m2": 2.69, "asymmetry": 0.06, "isotope": "2H", "quadrupole_coupling_size_MHz": 0.186, "highest_NQR_line_MHz": 0.142}, "H5": {"Vzz_1e21_V_per_m2": 2.96, "asymmetry": 0.04, "isotope": "2H", "quadrupole_coupling_size_MHz": 0.204, "highest_NQR_line_MHz": 0.155}, "H6": {"Vzz_1e21_V_per_m2": 2.81, "asymmetry": 0.05, "isotope": "2H", "quadrupole_coupling_size_MHz": 0.194, "highest_NQR_line_MHz": 0.148}, "H7": {"Vzz_1e21_V_per_m2": 2.9, "asymmetry": 0.04, "isotope": "2H", "quadrupole_coupling_size_MHz": 0.2, "highest_NQR_line_MHz": 0.152}, "H8": {"Vzz_1e21_V_per_m2": 2.8, "asymmetry": 0.06, "isotope": "2H", "quadrupole_coupling_size_MHz": 0.193, "highest_NQR_line_MHz": 0.148}, "H9": {"Vzz_1e21_V_per_m2": 2.82, "asymmetry": 0.08, "isotope": "2H", "quadrupole_coupling_size_MHz": 0.195, "highest_NQR_line_MHz": 0.15}, "O1": {"Vzz_1e21_V_per_m2": -21.6, "asymmetry": 0.75, "isotope": "17O", "quadrupole_coupling_size_MHz": 13.4, "highest_NQR_line_MHz": 3.68}, "O2": {"Vzz_1e21_V_per_m2": -22.1, "asymmetry": 0.67, "isotope": "17O", "quadrupole_coupling_size_MHz": 13.7, "highest_NQR_line_MHz": 3.83}, "N1": {"Vzz_1e21_V_per_m2": -7.98, "asymmetry": 0.41, "Vzz_axis": "at 89° to its shortest bond (to N)", "isotope": "14N", "quadrupole_coupling_size_MHz": 3.95, "highest_NQR_line_MHz": 3.37}, "N2": {"Vzz_1e21_V_per_m2": -10.1, "asymmetry": 0.42, "Vzz_axis": "at 37° to its shortest bond (to C)", "isotope": "14N", "quadrupole_coupling_size_MHz": 5.01, "highest_NQR_line_MHz": 4.28}, "N3": {"Vzz_1e21_V_per_m2": -2.41, "asymmetry": 0.22, "Vzz_axis": "at 61° to its shortest bond (to O)", "isotope": "14N", "quadrupole_coupling_size_MHz": 1.19, "highest_NQR_line_MHz": 0.958}}}, "ground_state": {"method": "r²SCAN+rVV10", "program": "dft", "energy_above_hull_meV_per_atom": 394, "magnetic_order": "none"}, "notes_on_the_results": {"notes": ["By Löwdin's projections, N1's p orbital along the axis of Vzz holds 1.51 electrons, and the two across it 1.13 each on average; N2's p orbital along the axis of Vzz holds 1.56 electrons, and the two across it 1.09 each on average; N3's p orbital along the axis of Vzz holds 1.13 electrons, and the two across it 1.06 each on average. These counts move charge from anions to cations, so they compare only between sites with like neighbours, and to about 0.03 electron. In our tests such counts followed large changes of a gradient, but not always those of about 10%.", "Where the asymmetry is near 1, Vzz's sign and axis say little.", "The remaining notes are on the crystal's structure and ground state.", "Its volume ends 6% smaller than in the measured structure from which it began. The calculation leaves out thermal and zero-point expansion.", "In our tests on crystals of molecules, so narrow a gap in r²SCAN+rVV10 was typically 25 to 40% narrower than HSE06's, which may itself be too narrow."]}, "run_times": {"this_property": ["r²SCAN+rVV10 single point with electric field gradients (48 atoms, 108 k-points): 15 s on 16 vCPUs (AMD EPYC).", "r²SCAN+rVV10 single point (48 atoms, 108 k-points): 17 s on 16 vCPUs (AMD EPYC).", "Together these used 8.5 vCPU-minutes."]}}